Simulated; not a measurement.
{"formula": "C10H8N6Se2Zn", "space_group": "C2/c", "property": "electric field gradients and quadrupole couplings", "method": {"name": "r²SCAN+rVV10", "program": "dft", "known_error": "In our tests on 74 crystals, 83 quadrupole couplings of various elements lay typically 10% from the measured ones, and within 25% four times in five, though small ones can be far off."}, "notes": ["The gradients are for atoms at rest. Vzz is the tensor's principal value of largest size. A coupling is the size of eQVzz/h, for the isotope's tabulated quadrupole moment Q (Stone, IAEA, INDC(NDS)-0833, 2021). A site's number counts its element's sites in the structure's order.", "Our tests had no ²H, and no ¹⁴N in a molecule. Where water or a CH₃, NH₃ or NH₄ group turns, a measured coupling is an average, and can be far smaller.", "The remaining notes are on the crystal's structure and ground state.", "In a crystal of molecules, the gap in r²SCAN+rVV10 was typically 35 to 45% narrower than by G₀W₀ in our tests."], "caution": "Some of these results are doubtful; see the notes after them.", "values": {"sites": {"Zn": {"Vzz_1e21_V_per_m2": -3.07, "asymmetry": 0.99, "isotope": "67Zn", "quadrupole_coupling_size_MHz": 9.06, "highest_NQR_line_MHz": 2.4}, "C1": {"Vzz_1e21_V_per_m2": 3.35, "asymmetry": 0.71}, "C2": {"Vzz_1e21_V_per_m2": -3.58, "asymmetry": 0.02}, "C3": {"Vzz_1e21_V_per_m2": 3.9, "asymmetry": 0.13}, "C4": {"Vzz_1e21_V_per_m2": 4.14, "asymmetry": 0.07}, "C5": {"Vzz_1e21_V_per_m2": 3.61, "asymmetry": 0.6}, "N1": {"Vzz_1e21_V_per_m2": -1.81, "asymmetry": 0.06, "Vzz_axis": "towards a neighbouring C", "isotope": "14N", "quadrupole_coupling_size_MHz": 0.894, "highest_NQR_line_MHz": 0.684}, "N2": {"Vzz_1e21_V_per_m2": -7.36, "asymmetry": 0.27, "Vzz_axis": "at 49° to its shortest bond (to C)", "isotope": "14N", "quadrupole_coupling_size_MHz": 3.64, "highest_NQR_line_MHz": 2.98}, "N3": {"Vzz_1e21_V_per_m2": -11.3, "asymmetry": 0.06, "Vzz_axis": "at 45° to its shortest bond (to C)", "isotope": "14N", "quadrupole_coupling_size_MHz": 5.58, "highest_NQR_line_MHz": 4.27}, "H1": {"Vzz_1e21_V_per_m2": 2.81, "asymmetry": 0.08, "isotope": "2H", "quadrupole_coupling_size_MHz": 0.194, "highest_NQR_line_MHz": 0.149}, "H2": {"Vzz_1e21_V_per_m2": 2.83, "asymmetry": 0.04, "isotope": "2H", "quadrupole_coupling_size_MHz": 0.196, "highest_NQR_line_MHz": 0.149}, "H3": {"Vzz_1e21_V_per_m2": 2.77, "asymmetry": 0.03, "isotope": "2H", "quadrupole_coupling_size_MHz": 0.191, "highest_NQR_line_MHz": 0.145}, "H4": {"Vzz_1e21_V_per_m2": 2.66, "asymmetry": 0.06, "isotope": "2H", "quadrupole_coupling_size_MHz": 0.184, "highest_NQR_line_MHz": 0.141}, "Se": {"Vzz_1e21_V_per_m2": 54.8, "asymmetry": 0.02}}}, "structure": {"cell": {"a": 13.869, "b": 5.944, "c": 17.21, "beta": 99.03}, "sites": [["Zn", "4e", 0, 0.2049, 0.25], ["C", "8f", 0.0652, 0.4985, 0.8856], ["C", "8f", 0.1, 0.0553, 0.63], ["C", "8f", 0.1113, 0.3114, 0.9232], ["C", "8f", 0.1772, 0.1997, 0.8853], ["C", "8f", 0.194, 0.2841, 0.8129], ["N", "8f", 0.0674, 0.0408, 0.1795], ["N", "8f", 0.0844, 0.4316, 0.3163], ["N", "8f", 0.1489, 0.4637, 0.7791], ["H", "8f", 0.0109, 0.4052, 0.41], ["H", "8f", 0.094, 0.2549, 0.9792], ["H", "8f", 0.2155, 0.0506, 0.9099], ["H", "8f", 0.2458, 0.2043, 0.7804], ["Se", "8f", 0.1489, 0.1996, 0.5557]], "relaxed_in": "r²SCAN+rVV10", "starting_structure": "a measured one from the Crystallography Open Database"}, "ground_state": {"method": "r²SCAN+rVV10", "program": "dft", "energy_above_hull_meV_per_atom": 334, "magnetic_order": "none"}, "notes_on_the_results": {"notes": ["By Löwdin's projections, N1's p orbital along the axis of Vzz holds 1.47 electrons, and the two across it 1.31 each on average; N2's p orbital along the axis of Vzz holds 1.56 electrons, and the two across it 1.15 each on average; N3's p orbital along the axis of Vzz holds 1.59 electrons, and the two across it 1.07 each on average. These counts move charge from anions to cations, so they compare only between sites with like neighbours, and to about 0.03 electron. In our tests such counts followed large changes of a gradient, but not always those of about 10%.", "Where the asymmetry is near 1, Vzz's sign and axis say little.", "The remaining notes are on the crystal's structure and ground state.", "Its volume ends 7% smaller and its cell's a ends 8% shorter than in the measured structure from which it began. The calculation leaves out thermal and zero-point expansion."]}, "run_times": {"this_property": ["r²SCAN+rVV10 single point with electric field gradients (54 atoms, 60 k-points): 37 s on 16 vCPUs (Intel Xeon).", "r²SCAN+rVV10 single point (54 atoms, 60 k-points): 50 s on 16 vCPUs (Intel Xeon).", "Together these used 23 vCPU-minutes."]}}